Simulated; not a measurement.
{"what": "the F 1s, Zn 2p, In 3d and O 1s XPS lines at a defect", "defect": "a vacancy of O", "passivant": "F", "place": "2.6 Å into the amorphous In₃GaZn₂O₈ from interface 1, amorphous In₃GaZn₂O₈ under amorphous Al₂O₃", "stack": "amorphous Al₂O₃ on amorphous In₃GaZn₂O₈", "series": ["XPS lines: F at the O vacancy of amorphous In₃GaZn₂O₈ in a stack of amorphous Al₂O₃ on amorphous In₃GaZn₂O₈, by its depth at interface 1, amorphous In₃GaZn₂O₈ under amorphous Al₂O₃", "XPS lines: F, at the vacancy that O74 leaves in a stack of amorphous Al₂O₃ on amorphous InGa₃Zn₂O₈, and in stacks made from the same glass, by the channel's share of In among In and Ga"], "model": "The clean cell has 270 atoms and is 11.0 × 11.0 Å in the plane. It repeats 15 Å of amorphous In₃GaZn₂O₈ and 12 Å of amorphous Al₂O₃, with no vacuum. The periodic stack has 15 Å of amorphous In₃GaZn₂O₈ and 12 Å of amorphous Al₂O₃, with two abrupt interfaces and no hydrogen. Both glasses were melted and quenched together, with walls to keep their cations from mixing, on the learned potential NEP89, and then annealed on the learned potential PET-MAD, while a restraint kept the layers from polarising along the normal. This one was chosen from 8 that r²SCAN relaxed, by their energies, gaps, built-in fields and odd coordinations. It was quenched as InGaZnO₄, and In then replaced half of the Ga, evenly in depth and on the sites with more neighbours. r²SCAN aged it by keeping whichever of 882 local disturbances lowered it, and relaxed its atoms and its period at a fixed area. The glass rearranged on that replacement, with atoms moving by up to 2.1 Å, so a site may have other neighbours than in the InGaZnO₄ stack. It is one model of many possible local structures.", "method": "XPS binding energies by ΔSCF in VASP 6.6.1, with plane waves to 420 eV and PAW potentials, in the screened hybrid HSE06, the meta-GGA r²SCAN and the GGA PBEsol, each self-consistent. A binding energy is the total energy with one core electron taken from one atom, less the ground state's, with the atoms held. The valence electrons relax about the hole. The hole is spherical and has no spin, and the other core electrons are frozen, so there are no multiplets, spin–orbit splittings, satellites or widths. The structures were relaxed beforehand in our DFT code's HSE06. The runs have the one k-point (¼, ¼, ¼). The electron leaves the cell, and the hole's periodic images are removed by this study's own solution of Komsa and Pasquarello's model, with the layers' calculated optical permittivities. That leaves a lone hole at its nearest interface, with the thick layer on each side going on for ever, and with any layer of under 8.5 Å between them as it is. No layer has free carriers. The defect has the lowest form that a search found near its site, from starts that were built by rule or proposed by learned potentials. It's named as it was built, and its bonds show what it became. Only a few of the added and near atoms have a hole. Most near ones were picked for a bond to an added atom or for the largest change of their potential in our DFT code, so they aren't typical. Each charge has the spin that a search for lower electronic states found in our DFT code, and keeps it with the hole. Of the charges that stayed at the defect, those given are up to three that HSE06 has lowest as the Fermi level crosses the upper half of the gap of amorphous In₃GaZn₂O₈, with the one at its top, and the neutral one of a bare O vacancy. None under −4 was tried, and those over +4 only for some impurities and added protons. The defect's own images are removed by that model too, with static permittivities, and its cell is lined up with the clean stack at the far atoms. The PAW files are Al_GW, F, Ga_d, In_d, O and Zn. VASP's warning from BRMIX comes once, as a charged cell's run starts from neutral atoms' densities, and is harmless there. Where mixing didn't settle, a run went on by direct minimisation, and any error from FEXCP is that first try's.", "known_errors": "Against measurements, this study's HSE06 values (r²SCAN's at metals) were off on average by 0.32 eV (28.4%) in 55 shifts of atoms at interfaces or defects (with the right sign in 50 of the 51 of 0.3 eV or more), 0.33 eV (12.1%) in 16 shifts between layers (with the right sign in 16 of the 16 of 0.3 eV or more) and 0.42 eV (42% of a typical shift of 1 eV) in 38 lines counted from another element's or from a metal's Fermi level. Our marks are 25% with nine right signs in ten for each of the first two groups, and 0.5 eV for the third. By those, the first misses. Without GeO₂'s values, whose miss led us to change Ge's PAW file, the first group was 0.29 eV (26.6%) off, and the first misses. 49 more measured values have no calculated one. A measured peak's assignment to a bonding is itself often inferred, and some were measured on another shell, as Ga's and Ge's 3d. Of the shifts in the first two groups, In's 2 were 0.20 eV (41%) off, too small; O's 12 were 0.50 eV (32.1%) off. As a test of the frozen core, HSE06's shifts between gas molecules were set against all-electron ΔSCF in PySCF: F 1s was, on average over 9 shifts, 0.05 eV (3%) off, mostly too large; Zn 2p was, on average over 2 shifts, 0.07 eV (5%) too small; In 3d was, in one shift, within 0.01 eV (1%); O 1s was, on average over 15 shifts, 0.02 eV (1%) off. In r²SCAN, a cell of twice the area moved six shifts in three clean stacks by up to 0.04 eV (4% of a shift of 1 eV), and a 4 × 4 mesh of k-points by up to 0.01. A shift between two layers includes this model's interface dipole. Its error can only be judged from the band offsets, which have the functional's own error too. Over this study's defects the size checks average 0.02, 0.03 and 0.07 eV at charges 0, ±1 and ±2 (about 9, 3 and 6% of the initial-state changes), though far-reaching forms have none. At ±3 and ±4, where few have one, the correction for the defect's images averages 0.4 eV (25%). No higher charge has one, so those are the least sure. ", "conventions": "A shift is positive where the binding energy is higher, and counts from a layer's mean line in the clean stack: Zn 2p, In 3d and O 1s from that of the amorphous In₃GaZn₂O₈ and O 1s from that of the amorphous Al₂O₃. A mean line is that of the layer's regular inner atoms, with their mean initial state and the mean screening of up to three of them. A shift's initial-state part is that of the core's Kohn–Sham level in the ground state, and its final-state part is the rest, which comes from how the hole is screened. Where both layers have an element, each atom's shift counts from the layer in which it lies. No shift between the two layers is given, since this model's interface dipole is probably far from a real stack's. Each binding energy is calculated as a difference from the same line in a gas, and put on an absolute scale by the measured F 1s at 694.23 eV in HF (as given in Huang, J. Chem. Theory Comput., 20, 7990, 2024), Zn 2p₃/₂ at 1029.1 eV in Zn (as given in J. Chem. Phys., 68, 696, 1978) and O 1s at 539.9 eV in H₂O (as given in Huang, J. Chem. Theory Comput., 20, 7990, 2024). A shift uses no measured value. The valence edge of amorphous In₃GaZn₂O₈ is its bulk's, at the layer's middle in the clean stack, in each functional's own bands, and a crystal's includes spin–orbit coupling. Its distance from this cell's last filled level is our DFT code's, with r²SCAN's for PBEsol. A measurement from the Fermi level is higher by that level's height over the edge. An IAO charge is an atom's charge in our DFT code's intrinsic atomic orbitals, in HSE06, without the hole. Atoms keep their numbers in the clean stack. A depth counts from the plane that divides two layers, which an interface's own atoms can lie on either side of. Interface 1 is amorphous In₃GaZn₂O₈ under amorphous Al₂O₃. Interface 2 is amorphous In₃GaZn₂O₈ over amorphous Al₂O₃. Added atoms follow the last. A change is an atom's binding energy with the defect, less its own in the clean stack. Places in Å count from the defect's centre, with z across the layers.", "mean_lines_of_the_clean_stack": [{"line": "In 3d", "layer": "amorphous In₃GaZn₂O₈", "inner_atoms": 18, "of_which_a_hole_counts_in_the_mean": 3, "shift_eV": "the zero", "In 3d binding energy from the valence edge of amorphous In₃GaZn₂O₈, less that of gaseous InCl₃ from the vacuum, eV": {"HSE06": -11.09, "r²SCAN": -10.31, "PBEsol": -10.1}, "standard_deviation_of_their_initial_state_shifts_in_PBEsol_eV": 0.25, "slope_of_the_layer's_initial_state_shifts_along_z_in_PBEsol_eV_per_nm": 0.07, "part of the line that is screening by the other layers, in the continuum model, eV": 0.03}, {"line": "Zn 2p", "layer": "amorphous In₃GaZn₂O₈", "inner_atoms": 12, "of_which_a_hole_counts_in_the_mean": 3, "shift_eV": "the zero", "Zn 2p₃/₂ binding energy from the valence edge of amorphous In₃GaZn₂O₈, eV": {"HSE06": 1019.12, "r²SCAN": 1019.8, "PBEsol": 1019.92}, "standard_deviation_of_their_initial_state_shifts_in_PBEsol_eV": 0.19, "slope_of_the_layer's_initial_state_shifts_along_z_in_PBEsol_eV_per_nm": 0.07, "part of the line that is screening by the other layers, in the continuum model, eV": 0.03}, {"line": "O 1s", "layer": "amorphous In₃GaZn₂O₈", "inner_atoms": 47, "of_which_a_hole_counts_in_the_mean": 3, "shift_eV": "the zero", "O 1s binding energy from the valence edge of amorphous In₃GaZn₂O₈, eV": {"HSE06": 527.79, "r²SCAN": 528.61, "PBEsol": 528.94}, "standard_deviation_of_their_initial_state_shifts_in_PBEsol_eV": 0.36, "slope_of_the_layer's_initial_state_shifts_along_z_in_PBEsol_eV_per_nm": 0.07, "part of the line that is screening by the other layers, in the continuum model, eV": 0.03}, {"line": "O 1s", "layer": "amorphous Al₂O₃", "inner_atoms": 37, "of_which_a_hole_counts_in_the_mean": 3, "shift_eV": "the zero", "standard_deviation_of_their_initial_state_shifts_in_PBEsol_eV": 0.4, "slope_of_the_layer's_initial_state_shifts_along_z_in_PBEsol_eV_per_nm": 0.36, "part of the line that is screening by the other layers, in the continuum model, eV": -0.06}], "the_same_atoms_in_the_clean_stack": [{"atom": "Zn44", "place": "1.8 Å into the amorphous In₃GaZn₂O₈ from interface 1", "bonds_angstrom": {"O193": 1.898, "O138": 1.923, "O264": 2.069, "O74": 2.115}, "iao_charge": 1.52, "Zn 2p shift, eV": {"HSE06": 0.08, "r²SCAN": 0.1, "PBEsol": 0.07}, "parts_of_PBEsol's_shift_eV": {"initial_state": -0.07, "final_state": 0.14}}, {"atom": "In10", "place": "4.8 Å into the amorphous In₃GaZn₂O₈ from interface 1", "bonds_angstrom": {"O129": 2.074, "O104": 2.135, "O81": 2.182, "O132": 2.203, "O74": 2.247, "O263": 2.289}, "iao_charge": 1.1, "In 3d shift, eV": {"HSE06": -0.12, "r²SCAN": -0.1, "PBEsol": -0.1}, "parts_of_PBEsol's_shift_eV": {"initial_state": -0.11, "final_state": 0.01}}, {"atom": "O268", "place": "0.6 Å into the amorphous In₃GaZn₂O₈ from interface 1", "bonds_angstrom": {"Al180": 1.864, "In3": 2.025, "In12": 2.167}, "bond_angles_degrees": [96, 99, 141], "iao_charge": -0.87, "O 1s shift, eV": {"HSE06": -0.38, "r²SCAN": -0.37, "PBEsol": -0.37}, "parts_of_PBEsol's_shift_eV": {"initial_state": -0.73, "final_state": 0.36}}], "with_the_defect": [{"charge": "+1", "net_spin_moment_mu_B": 0, "Fermi levels at which our DFT code's HSE06 has it lowest of the charges that stayed at the defect, in eV over the valence edge of amorphous In₃GaZn₂O₈ where that layer comes nearest, in a gap of 2.26 eV": [0.0, 2.26], "place": "2.6 Å into the amorphous In₃GaZn₂O₈ from interface 1", "new_bonds_angstrom": {"In12–F271": 2.11}, "atoms_with_a_hole": [{"atom": "F271", "which": "added", "place": "2.6 Å into the amorphous In₃GaZn₂O₈ from interface 1", "bonds_angstrom": {"In12": 2.112}, "iao_charge": -0.54, "F 1s binding energy from the valence edge of amorphous In₃GaZn₂O₈, eV": {"HSE06": 683.35, "r²SCAN": 684.18, "PBEsol": 684.14}}, {"atom": "Zn44", "which": "2.5 Å from the defect's centre", "place": "1.9 Å into the amorphous In₃GaZn₂O₈ from interface 1", "bonds_angstrom": {"O193": 1.858, "O138": 1.858, "O264": 2.05}, "bond_angles_degrees": [89, 94, 177], "iao_charge": 1.5, "Zn 2p shift, eV": {"HSE06": 0.8, "r²SCAN": 0.78, "PBEsol": 0.7}, "parts_of_PBEsol's_shift_eV": {"initial_state": 0.62, "final_state": 0.08}, "change_eV": {"HSE06": 0.72, "r²SCAN": 0.68, "PBEsol": 0.62}, "parts_of_PBEsol's_change_eV": {"initial_state": 0.69, "final_state": -0.07}}, {"atom": "In10", "which": "2.5 Å from the defect's centre", "place": "5.0 Å into the amorphous In₃GaZn₂O₈ from interface 1", "bonds_angstrom": {"O129": 2.054, "O104": 2.119, "O81": 2.16, "O263": 2.169, "O132": 2.183}, "iao_charge": 1.12, "In 3d shift, eV": {"HSE06": 0.34, "r²SCAN": 0.33, "PBEsol": 0.29}, "parts_of_PBEsol's_shift_eV": {"initial_state": 0.25, "final_state": 0.04}, "change_eV": {"HSE06": 0.46, "r²SCAN": 0.43, "PBEsol": 0.39}, "parts_of_PBEsol's_change_eV": {"initial_state": 0.36, "final_state": 0.03}}, {"atom": "O268", "which": "2.8 Å from the defect's centre", "place": "0.6 Å into the amorphous In₃GaZn₂O₈ from interface 1", "bonds_angstrom": {"Al180": 1.904, "In3": 2.003, "In12": 2.105}, "bond_angles_degrees": [99, 106, 139], "iao_charge": -0.84, "O 1s shift, eV": {"HSE06": 0.32, "r²SCAN": 0.3, "PBEsol": 0.25}, "parts_of_PBEsol's_shift_eV": {"initial_state": -0.09, "final_state": 0.34}, "change_eV": {"HSE06": 0.7, "r²SCAN": 0.67, "PBEsol": 0.62}, "parts_of_PBEsol's_change_eV": {"initial_state": 0.64, "final_state": -0.02}}], "near_atoms_angstrom": {"F271": [0.0, 0.0, 0.0], "In12": [-1.14, -0.1, 1.78], "In3": [0.95, -2.19, 0.36], "In10": [0.45, 0.61, -2.33], "Zn44": [2.22, 0.89, 0.76], "O81": [-1.65, 0.14, -2.17], "O268": [-0.14, -1.93, 2.02], "O138": [2.53, -0.94, 0.77], "Zn53": [-1.97, 1.95, -1.34], "O104": [2.48, 0.65, -1.73], "O253": [-1.4, 2.84, 0.32], "Zn41": [-1.25, -2.0, -2.19], "O129": [-0.23, 2.53, -2.05], "O132": [0.85, -1.48, -2.8], "O193": [1.83, 2.7, 0.7], "O103": [-0.32, -3.19, -0.95], "O119": [-2.96, -1.13, 1.76]}, "PBEsol's initial-state changes of the near atoms' lines, with no hole, eV": {"In12 3d": 0.5, "In3 3d": 0.65, "In10 3d": 0.36, "Zn44 2p": 0.69, "O81 1s": 0.26, "O268 1s": 0.64, "O138 1s": 0.52, "Zn53 2p": 0.22, "O104 1s": 0.31, "O253 1s": 0.26, "Zn41 2p": 0.21, "O129 1s": 0.26, "O132 1s": 0.27, "O193 1s": 0.37, "O103 1s": 0.32, "O119 1s": 0.29}}], "agreement_of_the_functionals_on_the_changes": {"margin": 0.1, "all methods": {"on_each_atom's_sign": {"agree": 3, "disagree": 0}, "on_each_pair's_order": {"agree": 2, "disagree": 0, "too_close_to_tell": 1}}, "r²SCAN against HSE06": {"on_each_atom's_sign": {"agree": 3, "disagree": 0}, "on_each_pair's_order": {"agree": 2, "disagree": 0, "too_close_to_tell": 1}, "mean_difference": -0.0333, "mean_absolute_difference_as_percent_of_the_mean_size": 5.3, "mean_absolute_difference_in_changes_between_atoms_as_percent_of_their_mean_size": 3.8}, "PBEsol against HSE06": {"on_each_atom's_sign": {"agree": 3, "disagree": 0}, "on_each_pair's_order": {"agree": 2, "disagree": 0, "too_close_to_tell": 1}, "mean_difference": -0.0833, "mean_absolute_difference_as_percent_of_the_mean_size": 13.3, "mean_absolute_difference_in_changes_between_atoms_as_percent_of_their_mean_size": 11.5}}, "median minutes for one hole on 32 CPUs, with each functional starting from the last one's orbitals": {"PBEsol": 6.1, "r²SCAN": 5.7, "HSE06": 55.8}, "run_times": ["single points of the ground state in VASP, in PBEsol, then r²SCAN, then HSE06, 2 runs (270 atoms): 3,543 to 5,388 s each on 32 vCPUs (AMD EPYC).", "single points with a core hole in VASP, in PBEsol, then r²SCAN, then HSE06, 19 runs (270 atoms): 2,311 to 6,640 s each on 32 vCPUs (AMD EPYC, Intel Xeon)."]}